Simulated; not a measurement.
{"formula": "Cs3MnO3", "space_group": "P-1", "property": "dielectric response", "method": {"name": "PBEsol+U (U = 3.9 eV on Mn) perturbation theory, at 0 K, in its magnetic order", "program": "dft", "known_error": "In our tests of PBEsol on magnetic insulators, nearly all with a U, the electronic permittivity was typically 17% above the measured one (17 crystals, whose mean errors ran from 5 to 40%), and the static one typically 15% off, mostly too high, and at worst by about 43% (19, many measured at room temperature)."}, "notes": ["The indices and the reflectance, at normal incidence, hold well below the gap and above the vibrations, and the polarisability is by Clausius and Mossotti's relation. A single permittivity is a mean over directions, and the single index and the reflectance follow from the mean electronic permittivity. The principal indices are listed lowest first, and the birefringence is their spread.", "Tensors have x along a and y in the plane of a and b, and a Born tensor is that of the atom at its site's listed position, with a row for each direction of the field. An element's sites are numbered in the structure's order.", "The listed frequencies are harmonic, at Γ and transverse, with each degenerate set given once. Stability away from Γ wasn't calculated.", "The remaining notes are on the crystal's structure and ground state.", "r²SCAN can choose the wrong magnetic order, or give one to a crystal that really has none."], "caution": "The crystal's structure or ground state is in some doubt; see the notes after the results.", "values": {"static_permittivity": 11.1, "electronic_permittivity": 3.99, "ionic_permittivity": 7.15, "refractive_index": 2.0, "principal_refractive_indices": [1.877, 2.036, 2.075], "birefringence": 0.198, "reflectance_below_the_gap": 0.111, "electronic_polarisability_Å3_per_formula_unit": 19.2, "static_permittivity_tensor": [[11.2, -1.1, 0.9], [-1.1, 11.2, -1.7], [0.9, -1.7, 11.0]], "electronic_permittivity_tensor": [[4.17, -0.01, 0.06], [-0.01, 3.85, -0.37], [0.06, -0.37, 3.96]], "born_charges_e": [{"site": "Cs1", "mean": 1.38, "tensor": [[1.12, -0.02, 0.25], [-0.03, 1.49, 0.02], [0.22, 0.02, 1.52]]}, {"site": "Cs2", "mean": 1.43, "tensor": [[1.7, 0.24, -0.01], [0.21, 1.4, -0.15], [-0.08, -0.24, 1.2]]}, {"site": "Cs3", "mean": 1.36, "tensor": [[1.48, -0.01, -0.22], [-0.03, 1.23, 0.17], [-0.14, 0.24, 1.36]]}, {"site": "Mn", "mean": 2.27, "tensor": [[2.63, -0.36, 0.16], [-0.37, 1.8, -1.44], [0.14, -1.38, 2.39]]}, {"site": "O1", "mean": -2.07, "tensor": [[-2.04, -0.19, -0.47], [-0.02, -2.15, 0.63], [-0.34, 0.68, -2.03]]}, {"site": "O2", "mean": -2.18, "tensor": [[-2.9, 0.65, -0.02], [0.62, -1.97, 0.19], [-0.19, 0.27, -1.67]]}, {"site": "O3", "mean": -2.19, "tensor": [[-2.0, -0.31, 0.32], [-0.38, -1.81, 0.57], [0.38, 0.42, -2.77]]}], "infrared_active_frequencies_cm-1": [32, 55, 57, 71, 83, 88, 111, 116, 128, 159, 181, 235, 284, 295, 453, 483, 531, 555], "permittivity_that_each_adds": [0.51, 0.36, 0.09, 0.13, 0.36, 0.46, 1.06, 1.13, 1.37, 0.05, 0.03, 0.4, 0.12, 0.09, 0.16, 0.48, 0.32, 0.03], "other_optical_frequencies_cm-1": [38, 50, 52, 62, 68, 80, 90, 96, 103, 105, 123, 161, 177, 205, 250, 276, 327, 404, 498, 510, 585], "highest_polar_longitudinal_frequency_cm-1": 599}, "structure": {"cell": {"a": 6.959, "b": 7.392, "c": 7.363, "alpha": 77.99, "beta": 63.38, "gamma": 89.33}, "sites": [["Cs", "2i", 0.0094, 0.1594, 0.1445], ["Cs", "2i", 0.4304, 0.9548, 0.292], ["Cs", "2i", 0.4618, 0.5337, 0.7487], ["Mn", "2i", 0.0061, 0.6469, 0.3401], ["O", "2i", 0.1391, 0.6004, 0.5259], ["O", "2i", 0.2208, 0.2299, 0.676], ["O", "2i", 0.2383, 0.7736, 0.097]], "relaxed_in": "r²SCAN", "starting_structure": "a calculated one from the Open Quantum Materials Database"}, "ground_state": {"method": "r²SCAN", "program": "dft", "energy_above_hull_meV_per_atom": 0, "magnetic_order": "antiferromagnetic"}, "notes_on_the_results": {"notes": ["Perturbation theory here doesn't take r²SCAN with spin, so the crystal was relaxed again in PBEsol+U, with a U of 3.9 eV on Mn. These results are for that crystal, and the structure that is given is the one from which it began. The new cell is 2.3% smaller, and its gap on the k-mesh is 1.86 eV.", "Of the 7.15 that the ions add to the mean permittivity, 1.37 comes from the vibration at 128 cm⁻¹ (kinetic energy 40% O, 32% Mn and 28% Cs), 1.13 from that at 116 cm⁻¹ (40% Cs, 33% Mn and 27% O) and 1.06 from that at 111 cm⁻¹ (39% Cs, 36% Mn and 25% O). The lowest vibration that adds 0.1 or more is at 32 cm⁻¹ (97% Cs), and adds 0.51. The polar vibrations' mean frequency, weighted by what each adds and taken over inverse squares, is 83 cm⁻¹.", "The lowest optical vibration's kinetic energy is 97% Cs, and the highest one's 86% O and 14% Mn.", "The structure's symmetry forbids piezoelectricity.", "The remaining notes are on the crystal's structure and ground state.", "Without a U, the gap in r²SCAN of a compound with moments on an open d shell can be several times too narrow."]}, "run_times": {"this_property": ["PBEsol+U single point, 4 runs (14 atoms, spin-polarised): from 36 s (3×3×3 k-mesh, light settings) to 62 s (36 k-points) on 4 vCPUs (Intel Xeon), summing to 3.3 min.", "PBEsol+U single point (14 atoms, 150 k-points, spin-polarised): 72 s on 16 vCPUs (Intel Xeon).", "PBEsol+U search for the lowest filling of the orbitals, 2 runs (14 atoms, 8 k-points, spin-polarised, light settings): 6 to 12 s each on 4 vCPUs.", "PBEsol+U relaxation (14 atoms, 36 k-points, spin-polarised, 7 steps): 1.9 min on 16 vCPUs (AMD EPYC).", "PBEsol+U single point with band energies, 2 runs (14 atoms, 150 k-points, spin-polarised): 78 s (bands at 38 k-points) and 99 s (bands at 125 k-points) on 16 vCPUs.", "PBEsol+U DFPT Γ-point phonons, permittivity and Born charges with their ground state (14 atoms, 48 k-points, 4×4×4 k-mesh for the field's response in a reduced basis, spin-polarised): 39 min on 16 vCPUs (Intel Xeon).", "Together these used 12 vCPU-hours."]}}